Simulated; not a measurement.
{"layers_of": "H", "formula": "H", "series": "Only the coverage changes.", "face": "Mo₅Si₃(110)", "about": "Part of a network of reactions for the thermal atomic layer deposition of Mo5Si3 on itself. The slab was cut from the crystal at rev-vdW-DF2's lattice (a = 9.661, c = 4.905 Å), and is 6.8 Å thick, with its lowest 39% of atoms held and Si outermost. In rev-vdW-DF2 it had the lowest surface energy of 18 endings of 3 low-index faces that aren't polar, each in its smallest cell, at chemical potentials midway between those of the film's equilibria with its two neighbouring solids. In rev-vdW-DF2's tests of this slab with Cl, CO and an adatom, a finer k-mesh than the energies' moved an energy of adsorption by up to 0.01 eV (0.7%), a wider cell (where the site was the same) by 0.010 eV (0.5%), and more held layers by 0.11 eV (5.8%), where the percentages are of those energies' mean size.", "method": "Plane-wave PAW DFT in our DFT code. rev-vdW-DF2 made the structures and vibrations, from starts that learned potentials proposed, and r²SCAN+rVV10, optB88-vdW and RPBE are single points on those structures. optB88-vdW is close kin to rev-vdW-DF2, so their agreement shows little. RPBE has no dispersion, so it binds large fragments too weakly, to the slab and to each other. A star marks what is adsorbed. Energies are electronic, with no zero-point energy unless they say so. PET-MAD ran with D3 dispersion. The slab is Mo30Si24, with its lowest 21 atoms held, in a cell of 1.01 nm² by 22.5 Å, with a dipole correction. Its k-mesh is 2×2 shifted for structures and 3×3 for energies, which are extrapolated from a Gaussian smearing of 0.2 eV. Each energy had a search for lower electronic states. rev-vdW-DF2's also tested for a magnet, and the other methods have spin only where it found one. Each layer is the lowest that was found with every copy whole and touching the slab, and with no atom of the slab over about 1.8 Å from its site. It has to repeat with the cell, so an order that doesn't fit is missed. Copies may not come within bonding distance, of about 1.25 single bonds, except by metal, Si or B atoms, or as bare P. Nothing here tests a layer against breaking up, or against a compound of the film.", "known_errors": ["Against 9 binding energies of H, O and small molecules on Ru, Rh and Ir, derived from measurements, the mean absolute error was 0.33 eV (29% of the mean size) in rev-vdW-DF2, 0.49 (43%) in r²SCAN+rVV10, 0.33 (29%) in optB88-vdW and 0.29 (25%) in RPBE. In rev-vdW-DF2, all of them were too strong. RPBE's error is mostly that of NH₃ and two alkanes, which it binds too weakly or not at all. In rev-vdW-DF2, 7 differences between them of over 0.2 eV (0.61 on average) were 25% off, and 100% had the right sign. So rev-vdW-DF2 missed our pass mark (0.2 eV and 25%, with differences under 50% off and 85% right in sign). Trends between faces are barely tested. No measured case had a halogen, a precursor or a large ligand, or was on Mo or a compound.", "Against the 7 densest layers seen in vacuum on Ru and Rh, the mean absolute error was 0.10 of a layer (17% of the mean size) in rev-vdW-DF2, 0.14 (23%) in r²SCAN+rVV10, 0.10 (17%) in optB88-vdW and 0.08 (14%) in RPBE. Ours end where one more molecule binds by under 30 kT, partly at assumed temperatures, and Cl's and Br's were 56% and 31% too dense in rev-vdW-DF2, though slow sticking may limit the measured ones. Against 2 measured falls of binding with coverage on Ru, the mean absolute error was 0.18 eV (41% of the mean size) in rev-vdW-DF2, 0.15 (34%) in r²SCAN+rVV10, 0.18 (40%) in optB88-vdW and 0.07 (16%) in RPBE. So rev-vdW-DF2 met our pass mark (20% in the layers, and 0.2 eV and 50% in the falls). No measured case was of a large ligand, or on Mo or a compound.", "For 42 random fragments and faces, a search twice as long from another seed differed by 0.010 eV a copy on average over 216 counts (4% of their mean change with coverage), and 0.24 at worst, where no atom of the slab had moved by over 0.8 Å. Where one had, it was 0.037 eV a copy on average over 69 counts (11% of their mean change with coverage), and 0.23 at worst.", "In 54 random cases with no spin in the narrower cells, VASP's r²SCAN+rVV10 gave the changes in a copy's mean energy with coverage within 0.011 eV of this program's on average (2.4% of their mean size), and 0.05 eV at worst."], "search": "At each count the learned potential PET-MAD began 64 to 128 relaxations, of ordered and random arrangements and of changes to the lowest. Another learned potential also ranked the lowest, with short anneals. DFT relaxed up to 4 of each count, and a lower one may exist.", "reaction": "½ H2(g) → H*", "how_to_read": "A further copy's energy is the mean for those added since the row before. Structures have z from the clean slab's highest atom. Only the last listed copy vibrates, with everything else still, and it needn't be a typical one.", "clean_face_in_rev-vdW-DF2": {"sides_Å": [[10.04, 0.0], [-0.74, 10.01]], "repeats_of_its_smallest_cell": 3, "work_function_eV": 4.92, "highest_atoms_Å": "Mo 1.76 9.10 -2.03; Mo 5.35 5.76 -2.03; Mo 8.95 2.43 -2.03; Mo 5.74 2.58 -2.03; Mo 8.59 9.25 -2.03; Mo 2.15 5.92 -2.03; Si 4.12 0.83 -0.90; Si 6.97 7.51 -0.90; Si 0.53 4.17 -0.90; Mo 3.24 3.49 -1.02; Mo 6.84 0.16 -1.02; Mo -0.35 6.83 -1.02; Mo 1.40 1.51 -1.02; Mo 4.26 8.19 -1.02; Mo 7.85 4.85 -1.02; Si 0.16 9.18 0.00; Si 3.75 5.84 0.00; Si 7.34 2.50 0.00; Si 1.95 7.51 0.00; Si 5.55 4.17 0.00; Si 9.14 0.83 0.00"}, "layers": [{"copies": 1, "per_nm²": 1.0, "each_further_copy_eV": {"rev-vdW-DF2": -0.54, "r²SCAN+rVV10": -0.61, "optB88-vdW": -0.52, "RPBE": -0.42, "range": "0.19 eV, 36% of their mean size (0.09 eV without RPBE)", "signs": "agree"}, "in_rev-vdW-DF2": {"copies_by_their_bonds": {"H to 2 Mo": 1}, "bonds_to_the_slab_Å": {"H–Mo": "1.88"}, "mean_bader_charge_e": -0.38, "work_function_eV": 4.91, "largest_move_of_a_slab_atom_Å": 0.11, "the_last_copy's_wavenumbers_cm-1": "503 1120 1323", "structure_Å": "H 8.77 5.84 0.44"}}, {"copies": 4, "per_nm²": 4.0, "each_further_copy_eV": {"rev-vdW-DF2": -0.4, "r²SCAN+rVV10": -0.46, "optB88-vdW": -0.39, "RPBE": -0.3, "range": "0.16 eV, 41% of their mean size (0.07 eV without RPBE)", "signs": "agree"}, "mean_of_all_copies_eV": {"rev-vdW-DF2": -0.43, "r²SCAN+rVV10": -0.5, "optB88-vdW": -0.42, "RPBE": -0.33}, "in_rev-vdW-DF2": {"copies_by_their_bonds": {"H to 2 Mo": 3, "H to 1 Si": 1}, "bonds_to_the_slab_Å": {"H–Mo": "1.88 to 1.89", "H–Si": "1.50"}, "to_the_nearest_other_copy_Å": "3.81 to 4.90", "mean_bader_charge_e": -0.43, "work_function_eV": 4.83, "largest_move_of_a_slab_atom_Å": 0.13, "the_last_copy_is_bonded": "H to 1 Si", "the_last_copy's_wavenumbers_cm-1": "424 637 2043", "structure_Å": "H 8.77 5.85 0.44; H 5.17 9.18 0.43; H 2.32 2.50 0.44; H 0.16 9.18 1.62"}}, {"copies": 6, "per_nm²": 6.0, "each_further_copy_eV": {"rev-vdW-DF2": -0.18, "r²SCAN+rVV10": -0.24, "optB88-vdW": -0.18, "RPBE": -0.09, "range": "0.15 eV, 87% of their mean size (0.06 eV without RPBE)", "signs": "agree"}, "mean_of_all_copies_eV": {"rev-vdW-DF2": -0.35, "r²SCAN+rVV10": -0.41, "optB88-vdW": -0.34, "RPBE": -0.25}, "in_rev-vdW-DF2": {"copies_by_their_bonds": {"H to 2 Mo": 3, "H to 1 Si": 3}, "bonds_to_the_slab_Å": {"H–Mo": "1.89 to 1.90", "H–Si": "1.50"}, "to_the_nearest_other_copy_Å": "2.48 to 3.91", "mean_bader_charge_e": -0.49, "work_function_eV": 4.82, "largest_move_of_a_slab_atom_Å": 0.13, "the_last_copy_is_bonded": "H to 1 Si", "the_last_copy's_wavenumbers_cm-1": "436 652 2044", "structure_Å": "H 5.18 9.20 0.42; H 2.31 2.48 0.42; H 0.25 9.24 1.59; H 8.77 5.84 0.43; H 9.14 0.84 1.57; H 7.24 2.44 1.59"}}, {"copies": 8, "per_nm²": 8.0, "each_further_copy_eV": {"rev-vdW-DF2": -0.14, "r²SCAN+rVV10": -0.19, "optB88-vdW": -0.14, "RPBE": -0.05, "range": "0.14 eV, 108% of their mean size (0.05 eV without RPBE)", "signs": "agree"}, "mean_of_all_copies_eV": {"rev-vdW-DF2": -0.3, "r²SCAN+rVV10": -0.36, "optB88-vdW": -0.29, "RPBE": -0.2}, "in_rev-vdW-DF2": {"copies_by_their_bonds": {"H to 1 Si": 5, "H to 2 Mo": 3}, "bonds_to_the_slab_Å": {"H–Mo": "1.90", "H–Si": "1.50"}, "to_the_nearest_other_copy_Å": "2.44 to 3.80", "mean_bader_charge_e": -0.51, "work_function_eV": 4.84, "largest_move_of_a_slab_atom_Å": 0.13, "the_last_copy_is_bonded": "H to 1 Si", "the_last_copy's_wavenumbers_cm-1": "425 660 2041", "structure_Å": "H 5.17 9.20 0.41; H 2.32 2.50 0.40; H 0.22 9.26 1.60; H 8.77 5.82 0.41; H 9.15 0.82 1.57; H 7.34 2.50 1.57; H 5.54 4.19 1.57; H 3.68 5.76 1.60"}}, {"copies": 10, "per_nm²": 9.9, "each_further_copy_eV": {"rev-vdW-DF2": -0.09, "r²SCAN+rVV10": -0.15, "optB88-vdW": -0.07, "RPBE": 0.02, "range": "0.17 eV, of values near zero (0.08 eV without RPBE)", "signs": "too near zero to tell"}, "mean_of_all_copies_eV": {"rev-vdW-DF2": -0.25, "r²SCAN+rVV10": -0.31, "optB88-vdW": -0.24, "RPBE": -0.16}, "in_rev-vdW-DF2": {"copies_by_their_bonds": {"H to 1 Si": 6, "H to 2 Mo": 3, "H to 1 Mo and 1 Si": 1}, "bonds_to_the_slab_Å": {"H–Mo": "1.77 to 1.91", "H–Si": "1.50 to 1.79"}, "to_the_nearest_other_copy_Å": "2.05 to 3.82", "mean_bader_charge_e": -0.51, "work_function_eV": 4.8, "largest_move_of_a_slab_atom_Å": 0.15, "the_last_copy_is_bonded": "H to 1 Mo and 1 Si", "the_last_copy's_wavenumbers_cm-1": "496 904 1639", "structure_Å": "H 5.74 4.43 1.58; H 0.17 9.22 1.56; H 2.26 2.54 0.38; H 7.37 2.53 1.57; H 1.94 7.51 1.58; H 3.77 5.80 1.57; H -1.61 10.87 1.56; H 8.79 5.85 0.39; H 5.20 9.19 0.40; H 4.09 3.44 0.66"}}, {"copies": 12, "per_nm²": 11.9, "each_further_copy_eV": {"rev-vdW-DF2": -0.01, "r²SCAN+rVV10": -0.07, "optB88-vdW": 0.03, "RPBE": 0.1, "range": "0.17 eV, of values near zero (0.10 eV without RPBE)", "signs": "differ, but only by RPBE's"}, "mean_of_all_copies_eV": {"rev-vdW-DF2": -0.21, "r²SCAN+rVV10": -0.27, "optB88-vdW": -0.2, "RPBE": -0.11}, "in_rev-vdW-DF2": {"copies_by_their_bonds": {"H to 1 Si": 6, "H to 2 Mo": 3, "H to 1 Mo and 1 Si": 2, "H to 1 Mo": 1}, "bonds_to_the_slab_Å": {"H–Mo": "1.75 to 1.90", "H–Si": "1.50 to 1.86"}, "to_the_nearest_other_copy_Å": "1.91 to 3.60", "mean_bader_charge_e": -0.48, "work_function_eV": 4.74, "largest_move_of_a_slab_atom_Å": 0.16, "the_last_copy_is_bonded": "H to 1 Mo and 1 Si", "the_last_copy's_wavenumbers_cm-1": "505 922 1625", "structure_Å": "H 5.35 9.06 0.32; H 2.32 2.53 0.40; H 0.40 9.36 1.59; H 8.80 5.79 0.38; H 9.13 0.87 1.57; H 7.55 2.70 1.56; H 5.63 4.24 1.57; H 3.76 5.89 1.57; H 3.61 8.35 0.69; H 1.82 7.39 1.57; H 6.68 0.86 0.68; H 9.56 7.68 0.64"}}, {"copies": 14, "per_nm²": 13.9, "each_further_copy_eV": {"rev-vdW-DF2": 0.03, "r²SCAN+rVV10": 0.0, "optB88-vdW": 0.07, "RPBE": 0.16, "range": "0.16 eV, of values near zero (0.07 eV without RPBE)", "signs": "too near zero to tell"}, "mean_of_all_copies_eV": {"rev-vdW-DF2": -0.18, "r²SCAN+rVV10": -0.23, "optB88-vdW": -0.16, "RPBE": -0.07}, "in_rev-vdW-DF2": {"copies_by_their_bonds": {"H to 1 Si": 7, "H to 1 Mo": 4, "H to 2 Mo": 3}, "bonds_to_the_slab_Å": {"H–Mo": "1.73 to 1.92", "H–Si": "1.49 to 1.50"}, "to_the_nearest_other_copy_Å": "1.31 to 3.79", "mean_bader_charge_e": -0.4, "work_function_eV": 4.77, "largest_move_of_a_slab_atom_Å": 0.15, "the_last_copy_is_bonded": "H to 2 Mo", "the_last_copy's_wavenumbers_cm-1": "515 1037 1314", "structure_Å": "H 4.12 0.83 0.75; H 3.15 3.45 0.75; H 5.55 4.20 1.55; H 6.80 0.05 0.75; H 2.34 2.49 0.35; H 7.37 2.51 1.55; H 3.75 5.84 1.58; H 1.44 1.61 0.75; H 5.17 9.18 0.35; H 4.36 8.23 0.75; H 9.14 0.84 1.58; H 0.13 9.17 1.55; H 1.95 7.49 1.55; H 8.77 5.84 0.39"}}, {"copies": 16, "per_nm²": 15.9, "each_further_copy_eV": {"rev-vdW-DF2": 0.16, "r²SCAN+rVV10": 0.1, "optB88-vdW": 0.19, "RPBE": 0.26, "range": "0.16 eV, 90% of their mean size (0.09 eV without RPBE)", "signs": "agree"}, "mean_of_all_copies_eV": {"rev-vdW-DF2": -0.14, "r²SCAN+rVV10": -0.19, "optB88-vdW": -0.12, "RPBE": -0.03}, "in_rev-vdW-DF2": {"copies_by_their_bonds": {"H to 1 Si": 6, "H to 1 Mo": 4, "H to 2 Mo": 3, "H to 1 Mo and 1 Si": 3}, "bonds_to_the_slab_Å": {"H–Mo": "1.71 to 1.89", "H–Si": "1.50 to 1.90"}, "to_the_nearest_other_copy_Å": "1.84 to 2.28", "mean_bader_charge_e": -0.42, "work_function_eV": 4.65, "largest_move_of_a_slab_atom_Å": 0.24, "the_last_copy_is_bonded": "H to 1 Mo", "the_last_copy's_wavenumbers_cm-1": "652 722 1802", "structure_Å": "H 5.17 9.23 0.44; H 2.33 2.43 0.38; H 0.37 9.36 1.57; H 8.94 5.73 0.32; H 9.36 1.09 1.57; H 7.53 2.72 1.58; H 5.44 4.04 1.59; H 3.72 5.84 1.65; H 3.42 8.64 0.67; H 1.78 7.38 1.59; H 6.45 0.98 0.68; H -0.63 7.60 0.65; H 7.14 5.10 0.65; H 3.17 4.12 0.68; H 7.05 9.74 0.63; H 4.76 7.38 0.61"}}, {"copies": 20, "per_nm²": 19.9, "each_further_copy_eV": {"rev-vdW-DF2": 0.19, "r²SCAN+rVV10": 0.16, "optB88-vdW": 0.22, "RPBE": 0.32, "range": "0.16 eV, 72% of their mean size (0.06 eV without RPBE)", "signs": "agree"}, "mean_of_all_copies_eV": {"rev-vdW-DF2": -0.07, "r²SCAN+rVV10": -0.12, "optB88-vdW": -0.05, "RPBE": 0.04}, "in_rev-vdW-DF2": {"copies_by_their_bonds": {"H to 1 Mo": 8, "H to 1 Si": 7, "H to 2 Mo": 3, "H to 1 Mo and 1 Si": 2}, "bonds_to_the_slab_Å": {"H–Mo": "1.71 to 1.84", "H–Si": "1.50 to 1.83"}, "to_the_nearest_other_copy_Å": "1.70 to 2.30", "mean_bader_charge_e": -0.39, "work_function_eV": 4.67, "largest_move_of_a_slab_atom_Å": 0.23, "the_last_copy_is_bonded": "H to 1 Si", "the_last_copy's_wavenumbers_cm-1": "589 741 2072", "structure_Å": "H 8.89 7.45 0.63; H 0.39 6.55 0.58; H 3.42 8.63 0.62; H 6.98 9.76 0.64; H 1.71 0.98 0.64; H 2.13 2.58 0.21; H 8.86 5.65 0.21; H 4.76 7.39 0.61; H 3.72 5.81 1.63; H 7.54 2.71 1.57; H 6.37 1.01 0.64; H 5.19 9.19 0.41; H 0.53 4.17 0.65; H 2.91 4.22 0.58; H 3.92 2.74 0.63; H 7.30 5.11 0.64; H 5.56 4.15 1.63; H 1.93 7.48 1.63; H 0.14 9.19 1.63; H 9.33 1.04 1.57"}}, {"copies": 24, "per_nm²": 23.9, "each_further_copy_eV": {"rev-vdW-DF2": 0.42, "r²SCAN+rVV10": 0.39, "optB88-vdW": 0.46, "RPBE": 0.58, "range": "0.19 eV, 41% of their mean size (0.07 eV without RPBE)", "signs": "agree"}, "mean_of_all_copies_eV": {"rev-vdW-DF2": 0.01, "r²SCAN+rVV10": -0.04, "optB88-vdW": 0.04, "RPBE": 0.13}, "in_rev-vdW-DF2": {"copies_by_their_bonds": {"H to 1 Si": 9, "H to 1 Mo": 6, "H to 1 Mo and 1 Si": 4, "H to 2 Mo": 3, "H to 2 Mo and 1 Si": 2}, "bonds_to_the_slab_Å": {"H–Mo": "1.70 to 1.99", "H–Si": "1.49 to 1.89"}, "to_the_nearest_other_copy_Å": "1.59 to 2.36", "mean_bader_charge_e": -0.41, "work_function_eV": 4.53, "largest_move_of_a_slab_atom_Å": 0.22, "the_last_copy_is_bonded": "H to 1 Mo and 1 Si", "the_last_copy's_wavenumbers_cm-1": "648 778 1746", "structure_Å": "H 5.42 4.05 1.58; H 3.61 8.74 0.58; H 0.54 6.42 0.52; H 7.14 5.33 0.63; H 0.57 4.20 0.60; H 4.71 2.82 -0.28; H 6.93 7.57 0.55; H 2.43 2.51 0.21; H 5.28 9.15 0.18; H 7.29 2.48 1.62; H 0.14 9.20 1.63; H 9.17 7.60 0.55; H 4.14 0.93 0.59; H 0.72 2.00 0.62; H 8.41 4.06 0.56; H 8.84 5.83 0.25; H 6.55 0.62 0.63; H 1.98 0.75 0.56; H 7.58 9.48 -0.30; H 9.02 0.72 1.58; H 2.94 3.96 0.62; H 1.97 7.60 1.64; H 3.67 5.81 1.63; H 4.71 7.34 0.52"}}], "denser_layers": "The search stopped at our limit of 24 copies a nm². The last rows may lie past any real saturation.", "whether_the_methods_agree_on_further_copies": {"margin_eV": 0.05, "on_each_member's_sign": {"agree": 7, "disagree": 1, "too_close_to_tell": 2}, "on_each_pair's_order": {"agree": 41, "disagree": 0, "too_close_to_tell": 4}}, "run_times": ["a search for a fragment's layers with the learned potential PET-MAD (78 atoms): 2,876 s on 16 vCPUs (Intel Xeon).", "anneals by molecular dynamics, and relaxations with a learned potential, and not DFT, 10 runs (55 to 78 atoms): 85 to 145 s each on one shared H100.", "relaxations with a learned potential, and not DFT, 10 runs (55 to 78 atoms): 1 to 2 s each on one shared H100.", "rev-vdW-DF2 relaxation of a slab in our DFT code, 40 runs (54 to 78 atoms): 20 to 492 s each on 16 vCPUs (AMD EPYC, Intel Xeon).", "rev-vdW-DF2 single point on a slab in our DFT code, with a search for lower electronic states, 12 runs (54 to 78 atoms): 14 to 411 s each on 16 vCPUs (AMD EPYC, Intel Xeon).", "r²SCAN+rVV10 single point on a slab in our DFT code, with a search for lower electronic states, 11 runs (54 to 78 atoms): 63 to 315 s each on 16 vCPUs (AMD EPYC, Intel Xeon).", "optB88-vdW single point on a slab in our DFT code, with a search for lower electronic states, 11 runs (54 to 78 atoms): 19 to 44 s each on 16 vCPUs (AMD EPYC, Intel Xeon).", "RPBE single point on a slab in our DFT code, with a search for lower electronic states, 11 runs (54 to 78 atoms): 15 to 50 s each on 16 vCPUs (AMD EPYC, Intel Xeon).", "rev-vdW-DF2 force constants of an adsorbate by finite differences in our DFT code, 10 runs (55 to 78 atoms): 47 to 252 s each on 16 vCPUs (AMD EPYC, Intel Xeon)."]}